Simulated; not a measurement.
{"film": "Rh", "face": "Rh(211)", "precursor": "Rh(acac)3", "co_reactants": ["O2", "H2"], "abbreviations": {"Hacac": "acetylacetone (enol), C5H8O2", "acac": "acetylacetonate, C5H7O2"}, "about": "A calculated cycle of thermal atomic layer deposition (ALD), in growth on one face of the film itself, so it says nothing of nucleation on another material. Its values are calculated, and use a measurement only where they say so. The precursor and the process may never have been tried, and volatility wasn't calculated. * marks an adsorbed species, (g) a gas and (s) a solid. Formulas show which atoms are joined, and no multiple bonds.", "caveat": "In rev-vdW-DF2's tests of this slab with Cl, CO and an adatom, a finer k-mesh than the energies' moved an energy of adsorption by up to 0.02 eV (1.3%), a wider cell (where the site was the same) by 0.006 eV (0.4%), and more held layers by 0.03 eV (1.7%), where the percentages are of those energies' mean size. The clean slab has no moment in rev-vdW-DF2, but r²SCAN+rVV10 has a magnetic state that is 2 meV an atom lower, which isn't used.", "series": ["Thermal ALD on Rh(211) with O2 and then H2, in which the metal's precursor changes", "Thermal ALD on Rh(211) from Rh(acac)3, in which the co-reactant changes", "Thermal ALD from Rh(acac)3 and O2 and then H2, in which the film or its face changes"], "conditions": "Rh(acac)3 at 10 Pa for 2 s, then O2 at 100 Pa for 10 s, then H2 at 100 Pa for 10 s, each followed by 5 s in vacuum.", "method": {"slab": "The slab was cut from the crystal at rev-vdW-DF2's lattice (a = 3.811 Å), and is 8.4 Å thick, with its lowest 50% of atoms held. It has (111) terraces three atoms wide, between (100) steps.", "dft": "Plane-wave PAW DFT in our DFT code. Each adsorbed fragment and each step was calculated alone on a slab about 11 to 14 Å wide. Learned potentials proposed poses and paths, and rev-vdW-DF2 gave the structures and the adsorbates' harmonic vibrations. r²SCAN+rVV10, optB88-vdW and RPBE are single points on those. optB88-vdW is close kin to rev-vdW-DF2, so their agreement shows little. RPBE has no dispersion, and can leave a molecule unbound on those structures, which acts as a false barrier to its landing, so its kinetics means little for bulky precursors. r²SCAN+rVV10 would make this slab a magnet, so for states with a moment it ran without spin, and rev-vdW-DF2's change with spin was added. ", "network": "The steps were listed by rule: the loss of each ligand, the scissions of small fragments, chosen transfers of H and of ligands, and the ways to volatile products. A step outside that list may be faster. A metal complex or silane that any of our cycles doses is taken only in the pose in which it lands, even where a step makes it on the face. Some have a form that is lower by 0.2 to about 2 eV, so such a step can be far too slow. A larger ligand breaks down only by the one or two routes that a rough search with the learned potential PET-MAD found easiest, and takes H in one order. That choice matters: for one Ru precursor, adding other cycles' carbon fragments cut the growth 7 to 600 times, and the precursor's own deposition thousands of times.", "rates": "Harmonic transition-state theory, on the adsorbates' own modes less a saddle's lowest, with those under 50 cm⁻¹ raised to that, and ideal gases with their full entropy. There's no tunnelling, and equivalent paths count once. Diffusion and a molecule's landing in its adsorbed state are assumed to have no barrier. An atom joins or leaves a solid, with no barrier, as a bare adatom. On a flat face a lone one usually lies well above the solid, so the last ligand may leave more easily at a real step or island. A metal atom can also do so with one of the face's O, as at a kink, and in a further run with one halogen. Either can give etching, which may or may not be real. Where DFT's layers of a compound film's own elements, or of Al or Zn, gather into islands, atoms also pass straight between those and the solids, which can speed etching as well as growth, though a step's values are a lone adatom's. Other atoms first have to leave theirs.", "simulation": "Our own mean-field rate equations, with 15 sites a nm² and nothing fitted to measurements, ran from the clean face for up to 100 cycles. Residues can go on building up for thousands, so even a growth that isn't marked as still changing may later fall, or stop. By-products never return, one with a metal, Si or B but no C or H leaves no faster than its vapour pressure in that functional allows (where it isn't also a reactant, and the calculated solids and 100 Pa of O2 can make it up; RPBE's is often many powers of ten above the others', and can give false etching), and the face keeps its structure. In a cycle, residues stay on top and block the face, and a solid that their chemical potentials favour is only noted. The precursor was also run by itself, on the steps that all its cycles on this face share, and once more with its metal's carbides, nitrides, oxides and phosphides free to grow and one atomic layer of the film within reach. Any carbon of its own can also become graphite, with no barrier, in a third such run, and in no other. In those three its own O, and its N except on a nitride, are crowded as its other fragments are. No other solid has a surface of its own, so the model can miss the growth of an oxide that ends a real window. The cycles ended sooner only where they repeated exactly, or were very slow to integrate. Any others are marked as still changing if their deposit varied by over 5% plus 0.005 atoms a nm² in the last 30, unless they swing. A swing's mean can depend on the time steps. Bare foreign adatoms that are under 1e-20 a site name no solid, unless the face also holds islands of them, or bare carbon chains.", "crowding": "A fragment's binding weakens as in DFT's layers of it, or of one with the same two or more atoms other than H, and steeply beyond the densest, which a small cell can make too sharp for a large ligand. Any other, and NH3, is raised by the layer's spreading pressure times its van der Waals footprint, and if it's volatile by at most its binding. Any attraction in DFT's layers is left out, unless single atoms gather into islands. A gas with a calculated vapour pressure counts as volatile above 1e-4 Pa, a sharp switch that can itself start or stop the growth. Only this cycle's own layers lend their curves, so another cycle on this face may crowd the same fragment differently. A molecule that may lie on top of the layer takes almost no room, so one that evaporates slowly can pile up past a layer. A metal complex's saddle is raised as its reactants are, and any other by the mean of its two sides. There are no hydrogen bonds between unlike species, so NH3 and H2O are hindered too much. In 5678 of our rev-vdW-DF2 calculations of a fragment or a saddle in a layer of another, made after this rule was chosen, the mean rise was 0.52 eV, and 0.80 eV by this rule, whose mean error was 0.50 eV (77% of the rises' mean size). 40% of those layers were of O, CO, Cl or F, and 75% on pure metals. A full layer can jam, since a step's products need their whole size in it, which can give a false lack of growth. Growth can be very sensitive to those sizes: making one residue 7% smaller cut one cycle's a hundredfold, and giving fragments that differ only in H their own sizes, in place of one, moved some onsets by over 200 K, in several functionals alike. The model also assumes that H crowds only H, that bare metal atoms crowd only each other, that a co-reactant's own O, N, halogen, Si, B, Al or Zn species crowd only each other (but for O beside a halide or oxide precursor), and that all the rest crowd each other. In DFT's layers those groups do crowd each other. The assumption stands in for a real layer's defects and for reactions on top of it, so the groups' amounts can add up to more than a real face holds. One further run has a single group. Where a layer was calculated in two cells, and its lone fragment binds more strongly in the wider one than in the narrower, that gain is left out, as is any smaller repulsion."}, "checks_against_measurements": ["This model missed our pass mark against published processes (70% of each outcome right, and temperatures within 50 K, better than guessing their median and 75% in order). So did an earlier version, whose cases guided its changes. It ran at its own doses, on flat faces, and is fitted to no case, but wasn't built blind to any. Growth counted, self-limited or not, at any temperature that the paper tried, unless one foreign solid stayed favoured. The figures are rev-vdW-DF2's. Its new cases are too few for a pass. Of 6 processes that grew the metal, it grew it in 3, but all of those are just old cases with one more dose. In 6 that grew an oxide or a nitride, it grew no metal, but nothing else either. For 7 precursors, its temperatures of decomposition were a mean 219 K from the published ones (42% of the absolute temperature; +162 K with its sign), or 120 K (23%; +40 K) if their carbon can become graphite, against 85 K for guessing their median. Many of the published ones are only upper bounds, and one is disputed. On the old cases, which are no test of the changes, it grew the metal in 19 of the 24 that did (RPBE in 4, and rev-vdW-DF2 in 2 if every adsorbate crowds every other), and wrongly in 3 of the 11 that didn't. It was off by 78 K (16%; +58 K) in 18 lowest reported temperatures of growth, against 47 K for guessing, and by 267 K (50%; +255 K) in 8 of decomposition, or 126 K (24%; +37 K) with graphite, against 86 K. Temperatures outside 50 to 650 °C count as those ends, and without graphite 9 of the 15 precursors didn't decompose below 650 °C. Most of the processes that grew the metal burn the ligands of Ru, Rh or Ir, and none confirms the model's growth from a chloride, or of a silicide or an aluminide.", "Against the tabulated enthalpies of 26 whole reactions of 12 precursors (halides, carbonyls and RuO₄), for each molecule of precursor, the mean absolute error was 1.57 eV (47% of the mean size) in rev-vdW-DF2, 1.59 (47%) in r²SCAN+rVV10, 1.94 (57%) in optB88-vdW and 1.76 (52%) in RPBE. Every one was too far uphill in every method, so the methods' spread doesn't show this error. VASP repeated three of them in all but RPBE, and was a further 0.05 to 0.36 eV uphill (2% to 13% of the error). In rev-vdW-DF2, 93 differences between them of over 0.3 eV (5.1 on average) were 15% off, and 95% had the right sign. So rev-vdW-DF2 missed our pass mark (0.5 eV and 15%). For 3 that burn two precursors' ligands, the mean absolute error was 5.53 eV (8.9% of the mean size) in rev-vdW-DF2, 4.46 (7.1%) in r²SCAN+rVV10, 5.67 (9.1%) in optB88-vdW and 4.88 (7.8%) in RPBE. So rev-vdW-DF2 missed our pass mark (the same).", "Against 15 barriers of small molecules on Ru, Rh, Ir and NiAl, derived from measurements (three are those of functionals that match molecular beams, one of them RPBE), the mean absolute error was 0.41 eV (46% of the mean size) in rev-vdW-DF2, 0.50 (55%) in r²SCAN+rVV10, 0.35 (39%) in optB88-vdW and 0.16 (18%) in RPBE. On average rev-vdW-DF2 put the 7 from the gas 0.56 eV (77%) too low, the 5 splittings on the surface 0.29 eV (31%) too low and the 3 recombinations 0.28 eV (22%) too high. In rev-vdW-DF2, 29 differences between them of over 0.2 eV (0.87 on average) were 58% off, and 86% had the right sign. So rev-vdW-DF2 missed our pass mark (0.2 eV and 25%, with differences under 50% off and 85% right in sign). RPBE met it. Trends between faces are barely tested. No measured case had a halogen, a precursor or a large ligand, or was on Mo or a silicide.", "Against 9 binding energies of H, O and small molecules on Ru, Rh and Ir, derived from measurements, the mean absolute error was 0.33 eV (29% of the mean size) in rev-vdW-DF2, 0.49 (43%) in r²SCAN+rVV10, 0.33 (29%) in optB88-vdW and 0.29 (25%) in RPBE. In rev-vdW-DF2, all of them were too strong. RPBE's error is mostly that of NH₃ and two alkanes, which it binds too weakly or not at all. In rev-vdW-DF2, 7 differences between them of over 0.2 eV (0.61 on average) were 25% off, and 100% had the right sign. So rev-vdW-DF2 missed our pass mark (0.2 eV and 25%, with differences under 50% off and 85% right in sign). Trends between faces are barely tested. No measured case had a halogen, a precursor or a large ligand, or was on Mo or a compound."], "this_network": {"fragments": 70, "steps": {"with a saddle": 132, "with no saddle on their lowest proposed path": 1, "with an estimated top": 2}, "layers": 11}, "how_steps_are_given": "Each functional's list is the reaction energy and the barrier (electronic, in eV), and log10 of the rate constant per second at 200, 300 and 400 °C. All are for the bare face, and count from reactants that lie apart, so crowding changes them. A rate is the constant times each reactant's coverage, and a landing's is for one site at its dose's pressure. The bonds and the prefactor are rev-vdW-DF2's, and the prefactor goes with the electronic barrier at 300 °C. The lists of fastest steps rank only scissions, chosen transfers and desorption, and not additions or most other reverse steps, which may be faster.", "cycle": {"simulation": "rev-vdW-DF2's at 250 °C", "outcome": "self-limited growth", "its last cycle's balance for each Rh atom, to two figures, without traces but with side reactions, which an endless supply of gas can make huge": "Rh(acac)3(g) + 13 H2(g) + 21 O2(g) → Rh(s) + 9.3 CO2(g) + 5.7 CO(g) + 23 H2O(g)", "route": "One closed route along that cycle's net flows, for one unit of Rh. Others run beside it, so its net reaction needn't be the balance. On balance this route takes up no H2.", "net": {"reaction": "Rh(acac)3(g) + 57/4 O2(g) → Rh(s) + 9 CO2(g) + 6 CO(g) + 21/2 H2O(g)", "electronic energy, and free energy at 200, 300 and 400 °C with each gas at 1 bar, in eV": {"rev-vdW-DF2": [-51.48, -59.01, -60.52, -62.03], "r²SCAN+rVV10": [-50.09, -57.62, -59.13, -60.64], "optB88-vdW": [-51.47, -58.99, -60.51, -62.01], "RPBE": [-52.45, -59.98, -61.49, -63.0]}, "agreement": "The functionals agree on the sign at 300 °C, where they differ by up to 2.36 eV, or 4% of its mean size.", "by_other_methods": {"about": "Enthalpy at 298 K, partly from measurement. The gases and the solid's free atoms are in each method, in Gaussians, with rev-vdW-DF2's vibrations. The atoms condense by their elements' measured enthalpies of sublimation (CRC Handbook, 2000), and a compound forms from its elements in rev-vdW-DF2. It has no spin–orbit coupling, whose lowering of a heavy atom would put deposition further downhill. No rate or simulation uses it. Against the tabulated enthalpies of 12 reductions of gaseous halides and oxides by H₂, the mean absolute error was 0.46 eV (20% of the mean size) in ωB97M-V, 0.55 (23%) in ωB97M(2) and 0.35 (15%) in CCSD(T). So ωB97M-V missed our pass mark (0.5 eV and 15%). On the 26 reactions by which the slabs' methods were checked, the mean absolute error was 0.72 eV (21% of the mean size) in ωB97M-V, 0.85 (25%) in ωB97M(2) and 0.32 (9.4%) in CCSD(T). On the 3 that burn ligands, the mean absolute error was 1.68 eV (2.7% of the mean size) in ωB97M-V, 1.68 (2.7%) in ωB97M(2) and 0.32 (2.1%) in CCSD(T) (on the 1 that gave a value). No scored case had Rh or Ir.", "enthalpy_at_25_°C_eV": {"ωB97M-V": -57.26, "ωB97M(2)": -57.24}}}, "doses": [{"dose": "Rh(acac)3", "sum": "Rh(acac)3(g) → Rh(s) + 6 CO(g) + 21/2 H2(g) + 9 C*", "steps": [{"step": "Rh(acac)3(g) → Rh(acac)3*", "rev-vdW-DF2": [-2.83, 0.0, 3.6, 3.6, 3.5], "r²SCAN+rVV10": [-3.49, 0.0, 3.6, 3.6, 3.5], "optB88-vdW": [-2.98, 0.0, 3.6, 3.6, 3.5], "RPBE": [0.02, 0.02, -4.7, -4.6, -4.5]}, {"step": "Rh(acac)3* → Rh(CH3C(O)CHC(CH2)O)(acac)2* + H*", "rev-vdW-DF2": [-1.73, 0.41, 9.2, 9.6, 9.9], "r²SCAN+rVV10": [-2.12, 0.23, 11.2, 11.3, 11.3], "optB88-vdW": [-1.65, 0.62, 7.0, 7.8, 8.3], "RPBE": [-0.1, 1.32, -0.4, 1.7, 3.2], "bonds_at_the_saddle": "C–H 1.44 Å", "log10_prefactor": 13.2}, {"step": "Rh(CH3C(O)CHC(CH2)O)(acac)2* → Rh(acac)2* + CH3C(O)CHC(CH2)O*", "rev-vdW-DF2": [-0.88, 0.84, 6.5, 8.0, 9.0], "r²SCAN+rVV10": [-0.84, 1.09, 3.7, 5.7, 7.1], "optB88-vdW": [-0.67, 0.81, 6.7, 8.2, 9.2], "RPBE": [-1.24, 0.36, 11.6, 12.2, 12.6], "bonds_at_the_saddle": "Rh–O 2.71 Å", "log10_prefactor": 15.3}, {"step": "Rh(acac)2* → Rh(acac)* + acac*", "rev-vdW-DF2": [-0.3, 0.53, 7.8, 8.8, 9.5], "r²SCAN+rVV10": [-0.34, 0.5, 8.2, 9.1, 9.8], "optB88-vdW": [-0.27, 0.45, 8.8, 9.6, 10.2], "RPBE": [-0.4, 0.63, 6.8, 8.0, 8.8], "bonds_at_the_saddle": "Rh–O 3.05 Å", "log10_prefactor": 13.5}, {"step": "Rh(acac)* → Rh(CH3C(O)CHC(CH2)O)* + H*", "rev-vdW-DF2": [-0.56, 0.42, 9.5, 10.0, 10.4], "r²SCAN+rVV10": [-0.66, 0.42, 9.6, 10.1, 10.5], "optB88-vdW": [-0.5, 0.51, 8.6, 9.3, 9.8], "RPBE": [-0.29, 0.55, 8.2, 9.0, 9.5], "bonds_at_the_saddle": "C–H 1.44 Å", "log10_prefactor": 13.8}, {"step": "Rh(CH3C(O)CHC(CH2)O)* → Rh* + CH3C(O)CHC(CH2)O*", "rev-vdW-DF2": [0.36, 1.07, 2.0, 4.0, 5.3], "r²SCAN+rVV10": [0.38, 1.02, 2.5, 4.3, 5.7], "optB88-vdW": [0.37, 1.06, 2.1, 4.0, 5.4], "RPBE": [0.27, 1.01, 2.6, 4.5, 5.8], "bonds_at_the_saddle": "Rh–O 3.00 Å", "log10_prefactor": 13.3}, {"step": "acac* → CH3C(O)CHC(CH2)O* + H*", "rev-vdW-DF2": [-0.22, 0.56, 7.7, 8.5, 9.0], "r²SCAN+rVV10": [-0.31, 0.52, 8.1, 8.8, 9.3], "optB88-vdW": [-0.15, 0.68, 6.4, 7.4, 8.2], "RPBE": [0.04, 0.82, 4.9, 6.2, 7.1], "bonds_at_the_saddle": "C–H 1.45 Å", "log10_prefactor": 13.4}, {"step": "CH3C(O)CHC(CH2)O* → CH2C(O)CHC(CH2)O* + H*", "times": "3", "rev-vdW-DF2": [-0.23, 0.53, 8.3, 9.0, 9.6], "r²SCAN+rVV10": [-0.37, 0.48, 8.8, 9.4, 9.9], "optB88-vdW": [-0.19, 0.59, 7.7, 8.5, 9.2], "RPBE": [0.18, 0.84, 5.0, 6.4, 7.3], "bonds_at_the_saddle": "C–H 1.42 Å", "log10_prefactor": 13.7}, {"step": "CH2C(O)CHC(CH2)O* → CH2C(O)CHC(CH)O* + H*", "times": "3", "rev-vdW-DF2": [-0.08, 0.58, 8.1, 9.0, 9.6], "r²SCAN+rVV10": [-0.18, 0.55, 8.4, 9.3, 9.8], "optB88-vdW": [0.03, 0.69, 6.9, 8.0, 8.8], "RPBE": [0.11, 0.78, 6.0, 7.3, 8.1], "bonds_at_the_saddle": "C–H 1.61 Å", "log10_prefactor": 14.1}, {"step": "CH2C(O)CHC(CH)O* → CH2C(O)CHC(C)O* + H*", "times": "3", "rev-vdW-DF2": [-0.25, 0.59, 8.3, 9.2, 9.8], "r²SCAN+rVV10": [-0.29, 0.62, 8.0, 9.0, 9.6], "optB88-vdW": [-0.18, 0.69, 7.2, 8.3, 9.1], "RPBE": [-0.32, 0.57, 8.6, 9.4, 10.0], "bonds_at_the_saddle": "C–H 1.46 Å", "log10_prefactor": 14.4}, {"step": "CH2C(O)CHC(C)O* → CHC(O)CHC(C)O* + H*", "times": "3", "rev-vdW-DF2": [0.17, 0.86, 5.3, 6.6, 7.6], "r²SCAN+rVV10": [0.09, 0.85, 5.4, 6.7, 7.7], "optB88-vdW": [0.29, 0.99, 4.0, 5.6, 6.7], "RPBE": [0.39, 1.09, 2.9, 4.7, 6.0], "bonds_at_the_saddle": "C–H 1.61 Å", "log10_prefactor": 14.2}, {"step": "CHC(O)CHC(C)O* → CC(O)CHC(C)O* + H*", "times": "3", "rev-vdW-DF2": [-0.59, 0.54, 9.0, 9.8, 10.4], "r²SCAN+rVV10": [-0.66, 0.52, 9.1, 9.9, 10.4], "optB88-vdW": [-0.49, 0.62, 8.1, 9.0, 9.7], "RPBE": [-0.63, 0.51, 9.3, 10.0, 10.6], "bonds_at_the_saddle": "C–H 1.53 Å", "log10_prefactor": 14.5}, {"step": "CC(O)CHC(C)O* → CHC(C)O* + CCO*", "times": "3", "rev-vdW-DF2": [0.15, 1.38, 0.2, 2.7, 4.5], "r²SCAN+rVV10": [0.2, 1.6, -2.2, 0.8, 2.8], "optB88-vdW": [0.11, 1.29, 1.1, 3.5, 5.1], "RPBE": [-0.28, 1.0, 4.3, 6.1, 7.3], "bonds_at_the_saddle": "C–C 1.95 Å", "log10_prefactor": 14.8}, {"step": "CHC(C)O* → CCO* + CH*", "times": "3", "rev-vdW-DF2": [-0.44, 0.91, 4.3, 5.9, 7.1], "r²SCAN+rVV10": [-0.55, 0.96, 3.8, 5.5, 6.7], "optB88-vdW": [-0.31, 1.03, 3.0, 4.9, 6.2], "RPBE": [-0.28, 1.11, 2.2, 4.2, 5.6], "bonds_at_the_saddle": "C–C 1.88 Å", "log10_prefactor": 13.9}, {"step": "CCO* → CO* + C*", "times": "6", "rev-vdW-DF2": [-0.96, 0.45, 8.7, 9.5, 10.1], "r²SCAN+rVV10": [-1.08, 0.47, 8.5, 9.4, 10.0], "optB88-vdW": [-0.93, 0.45, 8.7, 9.5, 10.1], "RPBE": [-1.0, 0.44, 8.8, 9.6, 10.2], "bonds_at_the_saddle": "C–C 1.90 Å", "log10_prefactor": 13.5}, {"step": "CO* → CO(g)", "times": "6", "rev-vdW-DF2": [2.17, 2.17, -6.7, -2.8, -0.1], "r²SCAN+rVV10": [2.37, 2.37, -8.8, -4.5, -1.6], "optB88-vdW": [2.11, 2.11, -6.1, -2.3, 0.3], "RPBE": [1.76, 1.76, -2.3, 0.9, 3.0], "log10_prefactor": 16.3}, {"step": "CH* → C* + H*", "times": "3", "rev-vdW-DF2": [-0.16, 0.72, 6.8, 7.9, 8.7], "r²SCAN+rVV10": [-0.24, 0.72, 6.8, 7.9, 8.7], "optB88-vdW": [-0.09, 0.81, 5.8, 7.1, 8.0], "RPBE": [-0.11, 0.77, 6.2, 7.5, 8.3], "bonds_at_the_saddle": "C–H 1.37 Å", "log10_prefactor": 14.2}, {"step": "2 H* → H2*, with no saddle by assumption", "times": "21/2", "note": "Many starts of H2* fell apart as they relaxed on the learned potential PET-MAD, so the simulation lets it split and rejoin with no saddle, beside any path that has one. DFT didn't test that.", "reaction_energy_eV": {"rev-vdW-DF2": 0.54, "r²SCAN+rVV10": 0.6, "optB88-vdW": 0.52, "RPBE": 0.48}}, {"step": "H2* → H2(g)", "times": "21/2", "rev-vdW-DF2": [0.59, 0.59, 8.3, 9.3, 10.0], "r²SCAN+rVV10": [0.75, 0.75, 6.5, 7.8, 8.7], "optB88-vdW": [0.52, 0.52, 9.0, 9.8, 10.4], "RPBE": [0.38, 0.38, 10.5, 11.1, 11.5], "log10_prefactor": 14.4}, {"step": "Rh* → Rh(s)", "reaction_energy_eV": {"rev-vdW-DF2": -0.4, "r²SCAN+rVV10": -0.39, "optB88-vdW": -0.38, "RPBE": -0.34}}]}, {"dose": "O2", "sum": "57/4 O2(g) + 9 C* → 9 CO2(g) + 21/2 O*", "steps": [{"step": "O2(g) → O2*", "times": "57/4", "rev-vdW-DF2": [-2.22, 0.0, 5.2, 5.1, 5.1], "r²SCAN+rVV10": [-2.15, 0.0, 5.2, 5.1, 5.1], "optB88-vdW": [-2.24, 0.0, 5.2, 5.1, 5.1], "RPBE": [-1.64, 0.0, 5.2, 5.1, 5.1]}, {"step": "O2* → 2 O*", "times": "57/4", "rev-vdW-DF2": [-2.45, 0.23, 10.8, 11.2, 11.5], "r²SCAN+rVV10": [-2.6, 0.33, 9.7, 10.3, 10.7], "optB88-vdW": [-2.46, 0.2, 11.1, 11.4, 11.7], "RPBE": [-2.34, 0.22, 10.9, 11.3, 11.6], "bonds_at_the_saddle": "O–O 1.72 Å", "log10_prefactor": 13.2}, {"step": "C* + O* → CO*", "times": "9", "rev-vdW-DF2": [-0.45, 1.25, -0.7, 1.6, 3.3], "r²SCAN+rVV10": [-0.34, 1.33, -1.5, 1.0, 2.7], "optB88-vdW": [-0.59, 1.19, 0.0, 2.2, 3.7], "RPBE": [-0.75, 1.32, -1.4, 1.0, 2.8], "bonds_at_the_saddle": "C–O 2.04 Å", "log10_prefactor": 12.7}, {"step": "CO* + O* → CO2*", "times": "9", "rev-vdW-DF2": [0.62, 1.23, -1.0, 1.3, 2.9], "r²SCAN+rVV10": [0.47, 1.14, -0.1, 2.0, 3.5], "optB88-vdW": [0.7, 1.29, -1.7, 0.7, 2.4], "RPBE": [1.05, 1.63, -5.2, -2.2, -0.1], "bonds_at_the_saddle": "C–O 1.89 Å", "log10_prefactor": 12.1}, {"step": "CO2* → CO2(g)", "times": "9", "rev-vdW-DF2": [0.69, 0.69, 9.2, 10.5, 11.4], "r²SCAN+rVV10": [1.05, 1.05, 5.5, 7.4, 8.7], "optB88-vdW": [0.61, 0.61, 10.0, 11.2, 11.9], "RPBE": [-0.37, 0.0, 13.0, 13.1, 13.1], "log10_prefactor": 16.6}]}, {"dose": "H2", "sum": "21/2 H2(g) + 21/2 O* → 21/2 H2O(g)", "steps": [{"step": "H2(g) → H2*", "times": "21/2", "rev-vdW-DF2": [-0.59, 0.0, 5.8, 5.7, 5.7], "r²SCAN+rVV10": [-0.75, 0.0, 5.8, 5.7, 5.7], "optB88-vdW": [-0.52, 0.0, 5.8, 5.7, 5.7], "RPBE": [-0.38, 0.0, 5.8, 5.7, 5.7]}, {"step": "H2* → 2 H*, with no saddle by assumption", "times": "21/2", "note": "Many starts of H2* fell apart as they relaxed on the learned potential PET-MAD, so the simulation lets it split and rejoin with no saddle, beside any path that has one. DFT didn't test that.", "reaction_energy_eV": {"rev-vdW-DF2": -0.54, "r²SCAN+rVV10": -0.6, "optB88-vdW": -0.52, "RPBE": -0.48}}, {"step": "H* + O* → OH*", "times": "21", "rev-vdW-DF2": [-0.11, 0.82, 5.0, 6.4, 7.4], "r²SCAN+rVV10": [-0.13, 0.86, 4.5, 6.1, 7.1], "optB88-vdW": [-0.13, 0.88, 4.3, 5.9, 7.0], "RPBE": [-0.14, 0.95, 3.6, 5.3, 6.5], "bonds_at_the_saddle": "O–H 1.46 Å", "log10_prefactor": 13.6}, {"step": "2 OH* → H2O* + O*", "times": "21/2", "rev-vdW-DF2": [0.6, 0.68, 6.3, 7.4, 8.1], "r²SCAN+rVV10": [0.72, 0.75, 5.6, 6.7, 7.6], "optB88-vdW": [0.62, 0.68, 6.3, 7.3, 8.1], "RPBE": [0.54, 0.8, 5.0, 6.3, 7.2], "bonds_at_the_saddle": "O–H 1.30 Å, H–O 1.16 Å", "log10_prefactor": 13.3}, {"step": "H2O* → H2O(g)", "times": "21/2", "rev-vdW-DF2": [0.65, 0.65, 8.3, 9.4, 10.0], "r²SCAN+rVV10": [0.8, 0.8, 6.8, 8.1, 8.9], "optB88-vdW": [0.65, 0.65, 8.3, 9.3, 10.0], "RPBE": [0.23, 0.23, 12.8, 13.0, 13.1], "log10_prefactor": 15.1}]}]}, "competing_reactions": {"fastest_steps_of_each_reactant_and_ligand": {"Rh(acac)3*": [{"step": "Rh(acac)3* → Rh(CH3C(O)CHC(CH2)O)(acac)2* + H*", "values": "as above"}, {"step": "Rh(acac)3* + O* → Rh(CH3C(O)CHC(CH2)O)(acac)2* + OH*", "rev-vdW-DF2": [-1.84, 1.08, 2.5, 4.1, 5.2], "r²SCAN+rVV10": [-2.25, 0.91, 4.4, 5.6, 6.5], "optB88-vdW": [-1.78, 1.3, 0.2, 2.2, 3.6], "RPBE": [-0.23, 2.37, -11.2, -7.2, -4.4], "bonds_at_the_saddle": "C–H 1.48 Å, H–O 1.45 Å", "log10_prefactor": 13.6}, {"step": "Rh(acac)3* → Rh(acac)2* + acac*", "note": "Its top is the highest of several saddles.", "rev-vdW-DF2": [-2.4, 1.03, 2.1, 3.8, 5.0], "r²SCAN+rVV10": [-2.65, 0.88, 3.7, 5.1, 6.2], "optB88-vdW": [-2.17, 1.08, 1.5, 3.4, 4.7], "RPBE": [-1.37, 2.02, -8.5, -5.0, -2.4], "bonds_at_the_saddle": "Rh–O 2.10 Å", "log10_prefactor": 12.8}, {"step": "Rh(acac)3* → Rh(acac)3(g)", "rev-vdW-DF2": [2.83, 2.83, -9.1, -3.9, -0.2], "r²SCAN+rVV10": [3.49, 3.49, -16.1, -9.7, -5.2], "optB88-vdW": [2.98, 2.98, -10.8, -5.2, -1.4], "RPBE": [-0.02, 0.0, 13.0, 13.1, 13.1], "log10_prefactor": 21.0}], "O2*": [{"step": "O2* → 2 O*", "values": "as above"}, {"step": "O2* → O2(g)", "rev-vdW-DF2": [2.22, 2.22, -6.6, -2.6, 0.2], "r²SCAN+rVV10": [2.15, 2.15, -5.9, -2.0, 0.7], "optB88-vdW": [2.24, 2.24, -6.9, -2.8, 0.0], "RPBE": [1.64, 1.64, -0.4, 2.5, 4.5], "log10_prefactor": 16.9}], "H2*": [{"step": "H2* → 2 H*", "rev-vdW-DF2": [-0.54, 0.01, 13.0, 13.1, 13.1], "r²SCAN+rVV10": [-0.6, 0.0, 13.0, 13.1, 13.1], "optB88-vdW": [-0.52, 0.03, 13.0, 13.1, 13.1], "RPBE": [-0.48, 0.02, 13.0, 13.1, 13.1], "bonds_at_the_saddle": "H–H 1.06 Å", "log10_prefactor": 13.2}, {"step": "H2* → H2(g)", "values": "as above"}], "acac*": [{"step": "acac* → CH3C(O)CHC(CH2)O* + H*", "values": "as above"}, {"step": "acac* + O* → CH3C(O)CHC(CH2)O* + OH*", "rev-vdW-DF2": [-0.33, 0.9, 3.1, 4.5, 5.5], "r²SCAN+rVV10": [-0.44, 0.91, 3.0, 4.4, 5.5], "optB88-vdW": [-0.28, 0.94, 2.7, 4.2, 5.2], "RPBE": [-0.1, 1.2, -0.2, 1.8, 3.3], "bonds_at_the_saddle": "C–H 1.47 Å, H–O 1.16 Å", "log10_prefactor": 12.4}]}, "the_precursor_alone": {"about": "One dose and purge of the precursor on the clean face at 400 °C, in rev-vdW-DF2's simulation.", "gases_given_off_less_taken_up_per_nm2": {"H2(g)": 9.9, "CO(g)": 5.7, "Rh(acac)3(g)": -0.94}, "left_on_each_nm2": {"C*": 4.1, "C2*": 2.2}, "one_of_its_routes": "Rh(acac)3(g) → Rh(s) + 6 CO(g) + 21/2 H2(g) + 9 C*", "steps": [{"step": "Rh(acac)3(g) → Rh(acac)3*", "values": "as above"}, {"step": "Rh(acac)3* → Rh(CH3C(O)CHC(CH2)O)(acac)2* + H*", "values": "as above"}, {"step": "Rh(CH3C(O)CHC(CH2)O)(acac)2* → Rh(acac)2* + CH3C(O)CHC(CH2)O*", "values": "as above"}, {"step": "Rh(acac)2* → Rh(acac)* + acac*", "values": "as above"}, {"step": "Rh(acac)* → Rh(CH3C(O)CHC(CH2)O)* + H*", "values": "as above"}, {"step": "Rh(CH3C(O)CHC(CH2)O)* → Rh* + CH3C(O)CHC(CH2)O*", "values": "as above"}, {"step": "acac* → CH3C(O)CHC(CH2)O* + H*", "values": "as above"}, {"step": "CH3C(O)CHC(CH2)O* → CH2C(O)CHC(CH2)O* + H*", "times": "3", "values": "as above"}, {"step": "CH2C(O)CHC(CH2)O* → CH2C(O)CHC(CH)O* + H*", "times": "3", "values": "as above"}, {"step": "CH2C(O)CHC(CH)O* → CH2C(O)CHC(C)O* + H*", "times": "3", "values": "as above"}, {"step": "CH2C(O)CHC(C)O* → CHC(O)CHC(C)O* + H*", "times": "3", "values": "as above"}, {"step": "CHC(O)CHC(C)O* → CC(O)CHC(C)O* + H*", "times": "3", "values": "as above"}, {"step": "CC(O)CHC(C)O* → CHC(C)O* + CCO*", "times": "3", "values": "as above"}, {"step": "CHC(C)O* → CCO* + CH*", "times": "3", "values": "as above"}, {"step": "CCO* → CO* + C*", "times": "6", "values": "as above"}, {"step": "CO* → CO(g)", "times": "6", "values": "as above"}, {"step": "CH* → C* + H*", "times": "3", "values": "as above"}, {"step": "2 H* → H2*, with no saddle by assumption", "times": "21/2", "values": "as above"}, {"step": "H2* → H2(g)", "times": "21/2", "values": "as above"}, {"step": "Rh* → Rh(s)", "values": "as above"}]}, "by_thermodynamics": {"about": "Each reactant's most favourable overall reaction by itself or with the film, whatever its rate, among the calculated solids and this network's gases, by rev-vdW-DF2's free energy at 300 °C.", "Rh(acac)3": {"reaction": "Rh(acac)3(g) → Rh(s) + 27/4 C(s) + 3 CO2(g) + 21/4 CH4(g)", "electronic energy, and free energy at 200, 300 and 400 °C with each gas at 1 bar, in eV": {"rev-vdW-DF2": [-4.12, -9.22, -10.18, -11.11], "r²SCAN+rVV10": [-3.84, -8.94, -9.89, -10.83], "optB88-vdW": [-4.01, -9.11, -10.07, -11.0], "RPBE": [-4.95, -10.05, -11.01, -11.94]}, "agreement": "The functionals agree on the sign at 300 °C, where they differ by up to 1.12 eV, or 11% of its mean size."}, "O2": {"reaction": "Rh(s) + O2(g) → RhO2(s)", "electronic energy, and free energy at 200, 300 and 400 °C with each gas at 1 bar, in eV": {"rev-vdW-DF2": [-2.83, -1.84, -1.65, -1.45], "r²SCAN+rVV10": [-3.03, -2.04, -1.85, -1.66], "optB88-vdW": [-3.05, -2.07, -1.87, -1.68], "RPBE": [-1.83, -0.85, -0.65, -0.46]}, "agreement": "The functionals agree on the sign at 300 °C, where they differ by up to 1.22 eV, or 81% of its mean size."}, "H2": "none"}, "decomposition_in_the_gas": {"method": "Single points in Gaussian bases in our DFT code, on PBE0-D3(BJ) structures, for the single steps that a search with the learned potential OrbMol-v2 found likeliest. Saddles have transition-state theory's rates, and bonds that break without one a ceiling, from rejoining at every collision. The rates are for 10 Pa of the vapour in 100 Pa of N2, and are forward ones alone, so less is lost where the products rejoin. Surfaces, chains and routes of several steps aren't counted, and can be far faster. Against 5 measured rates of silanes' and aluminium alkyls' eliminations at high pressure, the rates were off by a mean factor of 18.1 in ωB97M-V, 19.8 in PBE0-D3(BJ) and 86.0 in r²SCAN-D4. As free-energy barriers, in ωB97M-V, 8 differences between them of over 0.2 eV (0.68 on average) were 29% off, and 100% had the right sign. So ωB97M-V missed our pass mark (tenfold, with differences under 50% off and 85% right in sign). No transition metal's rate was checked, nor the slowing at low pressure. These rates aren't in the simulation.", "Rh(acac)3": {"fastest_at_400_°C": "Rh(acac)3 → Rh(acac)2 + acac", "log10 of a ceiling on the calculated channels' forward rate per second at 200, 300 and 400 °C": {"ωB97M-V": [-8.3, -3.0, 0.8], "PBE0-D3(BJ)": [-8.3, -2.9, 0.8], "r²SCAN-D4": [-11.1, -5.8, -1.7], "ωB97M(2)": [-11.8, -5.9, -1.7]}}, "O2": {"fastest_at_400_°C": "O2 → 2 O", "log10 of a ceiling on the calculated channels' forward rate per second at 200, 300 and 400 °C": {"ωB97M-V": [-48.3, -38.7, -32.0], "PBE0-D3(BJ)": [-49.1, -39.4, -32.5], "r²SCAN-D4": [-51.4, -41.2, -34.1], "ωB97M(2)": [-47.9, -38.4, -31.7], "CCSD(T)": [-45.8, -36.6, -30.2]}}, "H2": {"fastest_at_400_°C": "H2 → 2 H", "log10 of a ceiling on the calculated channels' forward rate per second at 200, 300 and 400 °C": {"ωB97M-V": [-39.8, -31.6, -25.8], "PBE0-D3(BJ)": [-38.0, -30.1, -24.5], "r²SCAN-D4": [-39.4, -31.3, -25.6], "ωB97M(2)": [-39.8, -31.6, -25.8], "CCSD(T)": [-40.2, -31.9, -26.1]}}}}, "simulated_growth": {"about": "Simulated every 25 °C. Growth is the metal's atoms a nm² in the last cycle, and counts from 0.15. It's unlimited, as in chemical vapour deposition, if it's over 30 or if a dose of the precursor by itself still deposits over a quarter as much after 200 to 1,900 s of it, on the shared steps, which lack any traps or routes that this cycle's add. That deposit may then still be changing, by tenfold or more. What one reactant deposits otherwise is named at about that share, and etching is a net loss of the metal. Such rates assume an endless supply of gas. Self-limited growth needn't be saturated, since the cycle may clear the residues that stop a reactant by itself. A window is where growth is self-limited, the metal's share of the deposit is within 9 at.% of the film's, the precursor doesn't go on depositing with its residues, and no foreign solid is named. One is named only if it's favoured at the end of every dose (in unlimited growth, of the precursor's), among the elements and the incomplete set of compounds, nearly all binary, that were calculated. The face also has to hold over one atom a nm² of each of its foreign elements, even if only in whole ligands, so a solid may be favoured within a window too. Of several, the one that gains most for each of its atoms is named, though another may be more stable. Where the cycles swing, and no solid passes that test in all of them, one that passes it in over half of them is named. Wherever growth passed those tests as self-limited, up to five cycles were also run with the precursor's dose 100 times as long, and likewise with that of any co-reactant with Al or Zn. The precursor's part of a deposit is its metal, and that co-reactant's is all the rest. Unless that part was then under 4.5 atoms a nm², or under 7.5 times the usual growth, whole runs followed with the dose 10 and 100 times as long, and one that swings gives its mean. A rise from one length to the next is steep if each usual dose's length adds over 0.15 atoms a nm², and over a quarter of the usual growth. Growth doesn't count as self-limited where that part passes 45 atoms a nm² (80 for the precursor on a metal, with a co-reactant of Si or B, or with one of Al or Zn where the precursor alone deposits under 0.15) with or after a steep rise, even if it then levels off. Where the hundredfold dose gave under 45, but over 13.5 and over 22.5 times the usual growth, a dose 1,000 times as long was run too, which counts only if its own rise is steep. All those runs start from the clean face, which a longer dose can poison sooner, so a rise can be missed. The amounts are given up to 400 °C, and not for the further runs. All four functionals put every checked deposition from a halide, a carbonyl or RuO4 too far uphill, by about half of its enthalpy's mean size, so a lack of growth, or etching, may be false even where they agree.", "doubt": "In the model all sites are alike, and each fragment and top has the best place that was found, so on this face every site can act as the step's edge, and the terraces have no paths of their own. The precursor's carbon has no sink in the model's main runs, so any that stays shuts the face, and limits the growth by assumption. A lack of deposition by the precursor alone, or a window's upper end, is therefore no sign that it's stable. In the other limit, if its carbon can also become graphite with no barrier, which may be too easy, the precursor alone first goes on depositing at 200 °C in rev-vdW-DF2. Only bare C atoms and chains become graphite, so any other fragments can jam the face, and delay that by over 100 K. RhO2 leaves as fast as its vapour pressure in the model allows at 350 to 425 °C in RPBE. That rate is an upper bound, and the pressure can be several powers of ten off, so any etching, onset or end of growth there is unsure. At 100 °C in optB88-vdW; 50 °C in RPBE the cycles don't settle, but swing, and their mean is given. Such swings need the model's uniform layer, and may not be real. Up to 400 °C the film is etched as RhO2 in only some functionals (375 to 400 °C in RPBE), so that may be their error. At 375 °C that gas's vapour pressure is about 1e-17 Pa in rev-vdW-DF2, 1e-23 Pa in r²SCAN+rVV10, 1e-18 Pa in optB88-vdW and 1e-5 Pa in RPBE. Near or below the simulated amounts of C* and O*, DFT's layers rebuild the face or react, so their saturation is unsure, and a real face may go on reacting.", "rev-vdW-DF2": {"outcomes": {"50 °C": "no growth of Rh, with solid C favoured", "75 °C": "no growth of Rh", "100 to 650 °C": "self-limited growth"}, "°C": [100, 150, 200, 250, 300, 350, 400], "Rh in a cycle": [0.36, 0.82, 0.81, 0.96, 1.0, 0.99, 0.94], "Rh from the precursor alone, with no sink for its carbon": [0, 0, 0, 0, 0, 0, 0], "Rh from the precursor alone, if its residues can form solids, and its carbon graphite, with no barrier": [0, 0.0054, 0.21, 2.3, 20, 140, 690], "C left in broken ligands by its first dose": [12, 12, 9.3, 9.0, 9.2, 8.9, 8.5], "at_75_°C_where_the_cycles_give_no_growth": {"left_on_each_nm2": {"H*": 4.6, "CC(O)CHC(C)O*": 2.2, "CHC(C)O*": 0.28, "CH*": 0.14}, "most_limiting_step": "CC(O)CHC(C)O* → CHC(C)O* + CCO*, in the dose and purge of O2. Its barrier on the bare face is 1.38 eV. Made ten times faster both ways, it raises the growth a few cycles later from 0.067 to 0.18, the most of 31 tried that pile up no residue. Over the last 20 of 200 more cycles the mean growth is 0.17 with that haste, and 0.067 without."}}, "r²SCAN+rVV10": {"outcomes": {"50 to 150 °C": "no growth of Rh", "175 to 650 °C": "self-limited growth"}, "°C": [100, 150, 200, 250, 300, 350, 400], "Rh in a cycle": [0.017, 0.15, 0.88, 0.89, 1.0, 1.1, 1.1], "Rh from the precursor alone, with no sink for its carbon": [0, 0, 0, 0, 0, 0, 0], "Rh from the precursor alone, if its residues can form solids, and its carbon graphite, with no barrier": [0, 0, 0.02, 0.38, 6.3, 69, 460], "C left in broken ligands by its first dose": [13, 13, 11, 9.3, 9.4, 9.5, 9.5], "at_150_°C_where_the_cycles_give_no_growth": {"left_on_each_nm2": {"H*": 4.4, "CC(O)CHC(C)O*": 2.2}, "most_limiting_step": "CC(O)CHC(C)O* → CHC(C)O* + CCO*, in the dose and purge of Rh(acac)3. Its barrier on the bare face is 1.60 eV. Made ten times faster both ways, it raises the growth a few cycles later from 0.15 to 0.85, the most of 26 tried that pile up no residue. Over the last 20 of 200 more cycles the mean growth is 0.85 with that haste, and 0.15 without."}}, "optB88-vdW": {"outcomes": {"50 °C": "no growth of Rh, with solid C favoured", "75 to 650 °C": "self-limited growth"}, "°C": [100, 150, 200, 250, 300, 350, 400], "Rh in a cycle": [0.73, 0.85, 0.82, 1.0, 1.0, 0.98, 0.92], "Rh from the precursor alone, with no sink for its carbon": [0, 0, 0, 0, 0, 0, 0], "Rh from the precursor alone, if its residues can form solids, and its carbon graphite, with no barrier": [0, 0.016, 0.3, 3.2, 31, 210, 1100], "where_the_layer_swings_from_cycle_to_cycle_so_that_the_last_ones'_mean_is_given": "100 °C", "C left in broken ligands by its first dose": [13, 12, 9.1, 9.0, 9.1, 8.8, 8.3], "at_50_°C_where_the_cycles_give_no_growth": {"left_on_each_nm2": {"CHC(C)O*": 5.0, "H*": 4.8, "CHC(C)OH*": 0.38, "CC(O)CHC(C)O*": 0.16}, "most_limiting_step": "CC(O)CHC(C)O* + H* → CHC(O)CHC(C)O*, in the dose and purge of H2. Its barrier on the bare face is 1.11 eV. Made ten times faster both ways, it raises the growth a few cycles later from 0.0085 to 0.022, the most of 29 tried that pile up no residue. Over the last 20 of 200 more cycles the mean growth is 0.03 with that haste, and 0.0019 without."}}, "RPBE": {"outcomes": {"50 to 350 °C": "no growth of Rh", "375 to 650 °C": "etching"}, "°C": [100, 150, 200, 250, 300, 350, 400], "Rh in a cycle": [0, 0, 0, 0, 0, -0.07, -1.9], "Rh from the precursor alone, with no sink for its carbon": [0, 0, 0, 0, 0, 0, 0], "Rh from the precursor alone, if its residues can form solids, and its carbon graphite, with no barrier": [0, 0, 0, 0, 0, 0, 0], "where_the_layer_swings_from_cycle_to_cycle_so_that_the_last_ones'_mean_is_given": "50 °C", "C left in broken ligands by its first dose": [0, 0, 0, 0, 0, 0, 0], "at_350_°C_where_the_cycles_give_no_growth": {"left_on_each_nm2": {}}}, "rev-vdW-DF2, if every adsorbate crowds every other": {"50 °C": "no growth of Rh, with solid C favoured", "75 to 125 °C": "self-limited growth, with solid C favoured", "150 to 650 °C": "self-limited growth"}}, "one_simulated_cycle": {"about": "Cycle 3 of rev-vdW-DF2's simulation at 250 °C, on each nm². Only the largest amounts are given.", "doses": [{"dose": "Rh(acac)3", "gases_given_off_less_taken_up": {"H2(g)": 10, "CO(g)": 5.5, "Rh(acac)3(g)": -0.96}, "left_after_its_purge": {"C*": 8.1, "CO*": 0.32, "C2*": 0.26}}, {"dose": "O2", "gases_given_off_less_taken_up": {"O2(g)": -20, "CO2(g)": 9.0}, "left_after_its_purge": {"O*": 22}}, {"dose": "H2", "gases_given_off_less_taken_up": {"H2(g)": -22, "H2O(g)": 22}, "left_after_its_purge": {}}]}, "simulated_window_up_to_400_°C": {"rev-vdW-DF2": "100 to 400 °C", "r²SCAN+rVV10": "175 to 400 °C", "optB88-vdW": "75 to 400 °C", "RPBE": "none", "agreement": "The functionals disagree on whether there is one.", "rev-vdW-DF2, if every adsorbate crowds every other": "150 to 400 °C", "what the precursor's own deposition leaves of each window if its carbon can also become graphite with no barrier": {"rev-vdW-DF2": "100 to 175 °C", "r²SCAN+rVV10": "175 to 225 °C", "optB88-vdW": "75 to 175 °C"}, "caveat": "Within rev-vdW-DF2's window, a long dose of the precursor by itself favours solid C. It might go on decomposing on that solid, which the model can't show, so a real window may end far lower.", "solids_within_a_cycle": "At 250 °C rev-vdW-DF2 favours solid C after Rh(acac)3, by 0.67 eV an atom; and RhO2 after O2, by 0.48 eV an atom. The model keeps such atoms on top, for another dose to remove, so a real film may be less pure, or that solid."}}